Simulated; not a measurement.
{"formula": "Mg4Ag3Sn", "space_group": "R-3m", "property": "plasma frequency and Fermi velocity", "method": {"name": "r²SCAN", "program": "The DFT code and BoltzTraP2 26.3.1", "known_error": "In our tests on 28 metals, its plasma frequencies missed the measured ones by 13% in the median and were mostly too high, most of all in the magnets Fe and FeSn, at 1.7 and 2.6 times the measured."}, "notes": ["BoltzTraP2 interpolated the bands from 1030 irreducible k-points. The sums over the Fermi surface are at 300 K, without spin–orbit coupling. The plasma frequency is Drude's, unscreened. All electrons are taken to have one mean free path λ, which isn't calculated. Correlations that make electrons heavier are left out."], "structure": {"cell": {"a": 4.753, "c": 23.711}, "sites": [["Mg", "6c", 0, 0, 0.1188], ["Mg", "6c", 0, 0, 0.3716], ["Ag", "3a", 0, 0, 0], ["Ag", "6c", 0, 0, 0.254], ["Sn", "3b", 0, 0, 0.5]], "relaxed_in": "r²SCAN", "starting_structure": "a calculated one from the Alexandria database"}, "values": {"plasma_frequency_eV": 6.59, "rms_fermi_velocity_1e5_m_per_s": 10.8, "resistivity_times_mean_free_path_1e-16_ohm_m2": 12.7, "lowest_plasma_frequency_eV": 6.58, "highest_plasma_frequency_eV": 6.62, "resistivity_times_mean_free_path_along_best_axis_1e-16_ohm_m2": 12.6, "resistivity_times_mean_free_path_along_worst_axis_1e-16_ohm_m2": 12.8}, "ground_state": {"method": "r²SCAN", "program": "dft", "energy_above_hull_meV_per_atom": 45, "magnetic_order": "none"}, "notes_on_the_results": {"notes": ["The plasma frequency is 6.58 eV in the ab plane and 6.62 along c, with a root mean square of 6.59. On their own k-mesh, these sums have 0.27 states per eV and atom at the Fermi level.", "The resistivity times λ is 12.8 × 10⁻¹⁶ Ω m² in the ab plane and 12.6 along c, with a harmonic mean of 12.7."]}, "run_times": {"this_property": ["r²SCAN single point with band energies, 2 runs (8 atoms, 256 k-points): 11 s (bands at 58 k-points) and 16 s (bands at 144 k-points) on 4 vCPUs (AMD EPYC).", "r²SCAN single point with band energies, 5 runs (8 atoms, 256 k-points): from 9 s (bands at 320 k-points) to 16 s (bands at 1,030 k-points) on 16 vCPUs (AMD EPYC), summing to 55 s.", "BoltzTraP2, band interpolation and Boltzmann transport, 4 runs (8 atoms, 6 bands): from 14 s (1,030 irreducible k-points) to 19 s (144 irreducible k-points) on 4 vCPUs (AMD EPYC), summing to 64 s.", "Together these used 21 vCPU-minutes."]}}